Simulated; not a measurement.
{"formula": "BaPtV2O8", "space_group": "P-3", "property": "Bader charges", "method": {"name": "r²SCAN, with Bader's analysis of the density", "program": "our DFT code", "known_error": "In our tests on over 100 crystals, our DFT code's and VASP's mean charges of an element differed by 0.01 e in the median, and by about 0.3 e at most, in perchlorates, where our DFT code's match a calculation with all the electrons."}, "notes": ["A Bader charge is not an oxidation state: in a salt it's usually smaller, and in an alloy it also counts how the atoms share the space.", "Our own script averages the atoms' charges, and gives any maximum of the density on a bond between two like atoms of a non-metal or metalloid to those atoms.", "The values leave out spin–orbit coupling.", "The remaining notes are on the crystal's structure and ground state.", "In our tests on thirteen oxides of pentavalent V, the gap in r²SCAN was from 13% narrower than the measured one to 30% wider, and more often wider.", "With spin–orbit coupling a gap in r²SCAN is usually too narrow, so it needn't be nearer the real one than the gap without."], "values": {"mean_charges_e": {"Ba": 1.69, "Pt": 1.82, "V": 2.24, "O": -1.0}, "mean_basin_volumes_Å3": {"Ba": 24.1, "Pt": 12.0, "V": 7.7, "O": 15.2}}, "structure": {"cell": {"a": 5.182, "c": 7.446}, "sites": [["Ba", "1a", 0, 0, 0], ["Pt", "1b", 0, 0, 0.5], ["V", "2d", "1/3", "2/3", 0.2747], ["O", "2d", "1/3", "2/3", 0.0525], ["O", "6g", 0.0439, 0.3184, 0.3352]], "relaxed_in": "r²SCAN", "starting_structure": "a calculated one from the Alexandria database"}, "ground_state": {"method": "r²SCAN", "program": "our DFT code", "energy_above_hull_meV_per_atom": 12, "magnetic_order": "none"}, "run_times": {"this_property": ["Our DFT code, r²SCAN single point with Bader charges (12 atoms, 245 k-points): 18 s on 4 vCPUs (AMD EPYC)."]}}